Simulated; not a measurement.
{"formula": "C8H4CuN4NiS4", "space_group": "P4_2/mmc", "property": "plasma frequency and Fermi velocity", "method": {"name": "r²SCAN+rVV10", "program": "The DFT code and BoltzTraP2 26.3.1", "known_error": "In our tests on 28 metals, its plasma frequencies missed the measured ones by 13% in the median and were mostly too high, most of all in the magnets Fe and FeSn, at 1.7 and 2.6 times the measured."}, "notes": ["BoltzTraP2 interpolated the bands from 90 irreducible k-points. The sums over the Fermi surface are at 300 K, without spin–orbit coupling. The plasma frequency is Drude's, unscreened. All electrons are taken to have one mean free path λ, which isn't calculated. Correlations that make electrons heavier are left out.", "These are the figures of the magnetic order that is given, and can change much with that order.", "The remaining notes are on the crystal's structure and ground state.", "Without a U, r²SCAN+rVV10 can turn an insulating salt or complex with moments into a metal.", "r²SCAN+rVV10 can give a metal moments that are too large, or that the real one lacks, and can choose the wrong order."], "caution": "The crystal's structure or ground state is in some doubt; see the notes after the results.", "values": {"plasma_frequency_eV": 0.35, "rms_fermi_velocity_1e5_m_per_s": 0.99, "resistivity_times_mean_free_path_1e-16_ohm_m2": 430, "lowest_plasma_frequency_eV": 0.32, "highest_plasma_frequency_eV": 0.42, "resistivity_times_mean_free_path_along_best_axis_1e-16_ohm_m2": 423, "resistivity_times_mean_free_path_along_worst_axis_1e-16_ohm_m2": 433, "spin_polarisation_of_current_percent": -38}, "structure": {"cell": {"a": 6.797, "c": 16.152}, "sites": [["Cu", "2e", 0, 0, 0.25], ["Ni", "2c", 0, 0.5, 0], ["C", "8o", 0, 0.399, 0.3285], ["C", "8o", 0, 0.395, 0.1853], ["N", "8o", 0, 0.2961, 0.2569], ["H", "8o", 0, 0.3154, 0.3853], ["S", "8o", 0, 0.273, 0.0927]], "relaxed_in": "r²SCAN+rVV10", "starting_structure": "a measured one from the Crystallography Open Database"}, "ground_state": {"method": "r²SCAN+rVV10", "program": "dft", "energy_above_hull_meV_per_atom": 255, "magnetic_order": "ferromagnetic", "kind_of_order_is_decided_in_this_method": false}, "notes_on_the_results": {"notes": ["The plasma frequency is 0.32 eV in the ab plane and 0.42 along c, with a root mean square of 0.35.", "The resistivity times λ is 433 × 10⁻¹⁶ Ω m² in the ab plane and 423 along c, with a harmonic mean of 430.", "The mean plasma frequency is 0.20 eV for the majority spin and 0.29 eV for the minority spin, which add in squares. In these sums the two spins have 0.02 and 0.07 states per eV and atom, with root-mean-square velocities of 1.22 and 0.93 × 10⁵ m/s. With one relaxation time, the current's spin polarisation is 38%, in favour of the minority spin.", "The remaining notes are on the crystal's structure and ground state.", "The magnetic order is undecided, since the lowest states are too close to rank with confidence.", "The ground state's Fermi level lies about 0.3 eV below a gap of about 0.7 eV, with 2 holes between them for every 44 atoms."]}, "run_times": {"this_property": ["r²SCAN+rVV10 single point with band energies, 5 runs (44 atoms, 150 k-points, spin-polarised): from 60 s (bands at 18 k-points) to 6.1 min (bands at 320 k-points) on 16 vCPUs (AMD EPYC), summing to 13 min.", "BoltzTraP2, band interpolation and Boltzmann transport, 3 runs (44 atoms, 6 bands): from 2 s (40 irreducible k-points) to 3 s (18 irreducible k-points) on 4 vCPUs (Intel Xeon), summing to 7 s.", "Together these used 3.4 vCPU-hours."]}}